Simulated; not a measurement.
{"formula": "CsMnF4·2H2O", "space_group": "C2/c", "property": "phonon spectrum", "method": {"name": "harmonic phonons by finite displacements in r²SCAN+U", "program": "The DFT code for the forces and phonopy 4.13 for the interpolation, with our own scripts for the force constants and sums", "known_error": "In our tests of r²SCAN on magnetic insulators, mostly with a U, the highest optical frequency at Γ, without any longitudinal shift, was typically 1% from the measured one and at worst 35% (17 crystals), and the entropy, which lacks the spins' part, up to 22% too low (4)."}, "notes": ["The force constants are from frozen waves at 6 distinct wavevectors, on a superlattice that is at least 13 Å across.", "The LO–TO splitting is from Born charges and ε∞ found by perturbation theory with PBEsol+U, on the crystal as relaxed in PBEsol+U, with a U of 3.9 eV on Mn, so the longitudinal modes and the highest frequency are less sure than the rest.", "The optical frequencies at Γ are without the shift of the longitudinal modes.", "The sums over the modes are given whether or not the crystal survives to each temperature, and leave out anharmonicity, thermal expansion and the spins' part.", "An instability between the calculated wavevectors could be missed, as could a weak one to a uniform strain.", "The Debye temperature is that of a Debye spectrum with the same mean frequency, and can lie far from the usual one, which rests on the sound waves.", "The dispersion's lines are in the reciprocal axes of the conventional cell, and run from Γ up to the wave that doubles the primitive cell. A point with * is interpolated, which is least sure for the lowest branches, and can make a real mode imaginary. At ζ = 0 the longitudinal modes have their shift for that direction.", "Wavevectors q are in the reciprocal axes of the conventional cell.", "The remaining notes are on the crystal's structure and ground state.", "A measured crystal that otherwise matches it is reported with a distortion to a lower symmetry, which the calculated one lacks.", "In our tests on five chlorides and bromides, the gap in r²SCAN with a U was up to 1.5 eV too narrow. We have tested no fluoride, whose gap may be several eV too narrow.", "r²SCAN+U can choose the wrong magnetic order, or give one to a crystal that really has none."], "caution": "The crystal's structure or ground state is in some doubt; see the notes after the results.", "values": {"has_imaginary_modes": false, "highest_frequency_cm-1": 3521, "optical_frequencies_at_gamma_cm-1": [43, 54, 58, 60, 69, 82, 82, 83, 88, 100, 104, 104, 121, 122, 146, 154, 162, 167, 170, 188, 198, 243, 244, 248, 251, 258, 263, 263, 264, 264, 278, 279, 296, 329, 337, 362, 365, 366, 386, 528, 528, 546, 551, 557, 558, 638, 644, 692, 700, 709, 715, 725, 745, 772, 774, 788, 792, 1652, 1659, 1671, 1673, 3404, 3407, 3411, 3433, 3446, 3450, 3454, 3464], "highest_longitudinal_frequency_at_gamma_cm-1": 3521, "frequencies_at_zone_boundary_cm-1": {"q = (1, 0, 0)": [29, 33, 35, 49, 55, 58, 61, 64, 80, 84, 88, 94, 100, 113, 119, 125, 149, 151, 153, 176, 178, 188, 189, 190, 201, 220, 220, 240, 245, 247, 260, 264, 300, 305, 311, 319, 326, 327, 353, 363, 381, 382, 522, 526, 547, 551, 572, 585, 656, 659, 691, 702, 709, 723, 728, 747, 765, 774, 798, 800, 1649, 1655, 1674, 1675, 3400, 3405, 3412, 3424, 3450, 3453, 3485, 3502], "q = (0, 0, 1/2)": [32, 32, 35, 35, 55, 55, 72, 72, 76, 76, 86, 86, 96, 96, 111, 111, 133, 133, 159, 159, 172, 172, 194, 194, 247, 247, 259, 259, 260, 260, 266, 266, 274, 274, 291, 291, 351, 351, 361, 361, 372, 372, 528, 528, 549, 549, 560, 560, 643, 643, 697, 697, 709, 709, 738, 738, 778, 778, 787, 787, 1660, 1660, 1671, 1671, 3407, 3407, 3431, 3431, 3449, 3449, 3464, 3464], "q = (1/2, 1/2, 0)": [35, 35, 45, 46, 52, 58, 68, 71, 73, 88, 91, 96, 97, 105, 108, 116, 130, 136, 162, 167, 172, 173, 191, 197, 214, 224, 243, 249, 255, 257, 259, 268, 275, 279, 304, 319, 335, 335, 348, 352, 365, 399, 524, 527, 551, 557, 571, 575, 646, 647, 695, 706, 712, 738, 738, 745, 773, 782, 784, 795, 1650, 1657, 1669, 1676, 3403, 3407, 3417, 3425, 3448, 3453, 3456, 3493], "q = (1, 0, 1/2)": [36, 36, 46, 46, 51, 51, 67, 67, 91, 91, 97, 97, 107, 107, 118, 118, 133, 133, 170, 170, 175, 175, 198, 198, 202, 202, 235, 235, 246, 246, 261, 261, 305, 305, 317, 317, 332, 332, 340, 340, 392, 392, 523, 523, 551, 551, 578, 578, 661, 661, 700, 700, 714, 714, 739, 739, 766, 766, 800, 800, 1654, 1654, 1672, 1672, 3402, 3402, 3418, 3418, 3451, 3451, 3497, 3497], "q = (1/2, 1/2, 1/2)": [40, 40, 45, 50, 51, 56, 61, 61, 78, 83, 88, 92, 99, 102, 108, 116, 134, 149, 154, 164, 171, 186, 195, 200, 204, 228, 243, 247, 252, 260, 261, 266, 272, 282, 305, 320, 321, 333, 355, 356, 373, 390, 526, 527, 550, 557, 567, 576, 646, 647, 699, 706, 713, 726, 743, 744, 771, 783, 790, 791, 1655, 1655, 1670, 1673, 3407, 3411, 3413, 3424, 3448, 3450, 3455, 3494]}, "dispersion_cm-1": {"(ζ, 0, 0)": {"ζ = 0": [0, 0, 0, 43, 55, 58, 60, 75, 81, 82, 87, 88, 100, 104, 104, 121, 122, 146, 156, 162, 167, 170, 187, 198, 244, 248, 248, 251, 260, 263, 263, 264, 265, 279, 296, 313, 329, 337, 364, 365, 366, 386, 528, 528, 551, 554, 558, 577, 644, 667, 692, 700, 709, 721, 725, 745, 772, 774, 788, 798, 1652, 1659, 1671, 1673, 3404, 3407, 3411, 3433, 3446, 3454, 3464, 3515], "ζ = 1/2*": [23, 33, 38, 48, 52, 55, 60, 78, 81, 86, 91, 92, 104, 105, 110, 113, 133, 139, 158, 168, 169, 177, 189, 199, 212, 236, 240, 247, 252, 254, 260, 264, 288, 296, 306, 307, 330, 336, 358, 360, 377, 386, 524, 524, 552, 553, 564, 581, 649, 662, 700, 700, 706, 715, 738, 740, 769, 773, 794, 798, 1651, 1656, 1673, 1674, 3401, 3408, 3409, 3433, 3448, 3449, 3473, 3509], "ζ = 1": [29, 33, 35, 49, 55, 58, 61, 64, 80, 84, 88, 94, 100, 113, 119, 125, 149, 151, 153, 176, 178, 188, 189, 190, 201, 220, 220, 240, 245, 247, 260, 264, 300, 305, 311, 319, 326, 327, 353, 363, 381, 382, 522, 526, 547, 551, 572, 585, 656, 659, 691, 702, 709, 723, 728, 747, 765, 774, 798, 800, 1649, 1655, 1674, 1675, 3400, 3405, 3412, 3424, 3450, 3453, 3485, 3502]}, "(0, ζ, 0)": {"ζ = 0": [0, 0, 0, 43, 54, 58, 60, 69, 81, 83, 88, 94, 100, 104, 104, 121, 124, 147, 154, 167, 170, 170, 187, 198, 243, 245, 248, 251, 258, 263, 264, 264, 266, 278, 279, 301, 329, 337, 362, 365, 366, 393, 528, 528, 546, 555, 557, 578, 638, 644, 700, 709, 715, 725, 745, 747, 772, 774, 789, 792, 1652, 1659, 1671, 1673, 3404, 3407, 3415, 3433, 3446, 3450, 3464, 3476], "ζ = 1/2*": [31, 38, 45, 50, 57, 57, 58, 70, 78, 80, 88, 94, 100, 101, 104, 115, 137, 151, 153, 170, 172, 176, 189, 201, 215, 228, 238, 245, 248, 251, 260, 265, 288, 289, 298, 306, 337, 341, 344, 351, 376, 389, 523, 528, 556, 564, 564, 571, 645, 648, 698, 707, 708, 733, 742, 749, 768, 784, 785, 795, 1650, 1657, 1669, 1676, 3402, 3407, 3419, 3421, 3447, 3451, 3471, 3483], "ζ = 1": [29, 33, 35, 49, 55, 58, 61, 64, 80, 84, 88, 94, 100, 113, 119, 125, 149, 151, 153, 176, 178, 188, 189, 190, 201, 220, 220, 240, 245, 247, 260, 264, 300, 305, 311, 319, 326, 327, 353, 363, 381, 382, 522, 526, 547, 551, 572, 585, 656, 659, 691, 702, 709, 723, 728, 747, 765, 774, 798, 800, 1649, 1655, 1674, 1675, 3400, 3405, 3412, 3424, 3450, 3453, 3485, 3502]}, "(0, 0, ζ)": {"ζ = 0": [0, 0, 0, 43, 58, 60, 60, 69, 81, 82, 87, 88, 100, 104, 104, 121, 122, 146, 154, 162, 167, 170, 187, 198, 244, 248, 251, 257, 262, 263, 263, 264, 272, 279, 296, 319, 329, 337, 364, 365, 366, 386, 528, 528, 547, 551, 558, 565, 640, 644, 692, 700, 709, 716, 725, 745, 772, 774, 788, 793, 1658, 1659, 1671, 1673, 3404, 3411, 3432, 3433, 3446, 3454, 3464, 3467], "ζ = 1/4*": [17, 21, 32, 41, 49, 59, 62, 71, 80, 84, 84, 90, 98, 103, 104, 117, 124, 141, 156, 161, 169, 174, 189, 197, 245, 250, 254, 256, 258, 261, 263, 268, 272, 280, 294, 300, 342, 346, 360, 365, 367, 382, 528, 528, 547, 551, 558, 564, 641, 644, 694, 700, 709, 712, 731, 743, 774, 776, 787, 791, 1659, 1659, 1671, 1672, 3405, 3410, 3432, 3432, 3447, 3452, 3463, 3466], "ζ = 1/2": [32, 32, 35, 35, 55, 55, 72, 72, 76, 76, 86, 86, 96, 96, 111, 111, 133, 133, 159, 159, 172, 172, 194, 194, 247, 247, 259, 259, 260, 260, 266, 266, 274, 274, 291, 291, 351, 351, 361, 361, 372, 372, 528, 528, 549, 549, 560, 560, 643, 643, 697, 697, 709, 709, 738, 738, 778, 778, 787, 787, 1660, 1660, 1671, 1671, 3407, 3407, 3431, 3431, 3449, 3449, 3464, 3464]}}, "density_of_states": {"bin_width_cm-1": 200, "percent_of_modes": [33, 25, 8, 17, 0, 0, 0, 0, 6, 0, 0, 0, 0, 0, 0, 0, 0, 11]}, "mean_frequency_cm-1": 750, "mean_frequency_by_element_cm-1": {"Cs": 58, "Mn": 291, "O": 394, "H": 1699, "F": 267}, "debye_temperature_of_the_mean_frequency_K": 1439, "widest_gap_cm-1": 1723, "branch_groups": [{"branches": 42, "range_cm-1": [0, 399], "kinetic_energy_percent": {"F": 47, "O": 26, "Cs": 14, "Mn": 10}}, {"branches": 2, "range_cm-1": [522, 528], "kinetic_energy_percent": {"F": 93}}, {"branches": 4, "range_cm-1": [546, 585], "kinetic_energy_percent": {"F": 54, "Mn": 42}}, {"branches": 2, "range_cm-1": [638, 671], "kinetic_energy_percent": {"H": 92}}, {"branches": 6, "range_cm-1": [691, 750], "kinetic_energy_percent": {"H": 93}}, {"branches": 4, "range_cm-1": [765, 801], "kinetic_energy_percent": {"H": 97}}, {"branches": 2, "range_cm-1": [1649, 1660], "kinetic_energy_percent": {"H": 94}}, {"branches": 2, "range_cm-1": [1669, 1677], "kinetic_energy_percent": {"H": 94}}, {"branches": 8, "range_cm-1": [3400, 3521], "kinetic_energy_percent": {"H": 94}}], "zero_point_energy_meV_per_atom": 139.5, "vibrational_free_energy_meV_per_atom": {"50 K": 139, "100 K": 136, "200 K": 124, "298 K": 106, "600 K": 18, "1000 K": -145}, "vibrational_entropy_J_per_K_mol_atoms": {"50 K": 3.0, "100 K": 7.5, "200 K": 15.2, "298 K": 21.1, "600 K": 33.8, "1000 K": 44.3}, "isochoric_heat_capacity_J_per_K_mol_atoms": {"50 K": 4.6, "100 K": 8.6, "200 K": 13.5, "298 K": 16.2, "600 K": 19.8, "1000 K": 21.6}, "isochoric_specific_heat_at_298_K_J_per_g_K": 0.649, "mean_on_site_force_constant_N_per_m": {"Cs": 33, "Mn": 412, "O": 560, "H": 261, "F": 110}, "rms_displacement_along_one_axis_at_298_K_Å": {"Cs": 0.165, "Mn": 0.129, "O": 0.168, "H": 0.192, "F": 0.166}, "rms_displacement_along_one_axis_at_0_K_Å": {"Cs": 0.051, "Mn": 0.048, "O": 0.077, "H": 0.137, "F": 0.074}, "rms_displacement_by_axis_at_298_K_Å": {"Cs": {"a": 0.171, "b": 0.153, "c": 0.182}, "Mn": {"a": 0.114, "b": 0.14, "c": 0.129}, "O": {"a": 0.155, "b": 0.201, "c": 0.148}, "H": {"a": 0.178, "b": 0.215, "c": 0.183}, "F": {"a": 0.145, "b": 0.169, "c": 0.171}}}, "structure": {"cell": {"a": 11.971, "b": 6.576, "c": 9.31, "beta": 122.56}, "sites": [["Cs", "4e", 0, 0.2205, 0.25], ["Mn", "4c", 0.25, 0.25, 0], ["O", "8f", 0.1269, 0.3563, 0.7311], ["H", "8f", 0.0465, 0.2831, 0.6474], ["H", "8f", 0.1698, 0.405, 0.6728], ["F", "8f", 0.0968, 0.1675, 0.9885], ["F", "8f", 0.2326, 0.4899, 0.5644]], "relaxed_in": "r²SCAN+U (U = 1.7 eV on Mn)", "starting_structure": "a measured one from the Crystallography Open Database"}, "ground_state": {"method": "r²SCAN+U", "program": "dft", "energy_above_hull_meV_per_atom": 0, "magnetic_order": "ferromagnetic", "kind_of_order_is_decided_in_this_method": false}, "notes_on_the_results": {"notes": ["The zone's boundary is listed only where a wave doubles the cell. The softest mode there has 49% of its kinetic energy on Cs, 23% on F and 17% on Mn, and moves the atoms mostly along b.", "The forces are those of its calculated ferromagnetic order at 0 K.", "The remaining notes are on the crystal's structure and ground state.", "The crystal's relaxation began in space group C2 with 24 atoms in the primitive cell, and ended within 0.03 Å of the higher symmetry of space group C2/c.", "The magnetic order is undecided, since the lowest states are too close to rank with confidence.", "The gap depends on the order: in r²SCAN+U and on the same k-points, another state, with opposed spins and no net moment, has a gap that is 0.08 eV wider."]}, "run_times": {"this_property": ["r²SCAN+U single point, 172 runs (spin-polarised): from 19 s (24 atoms, 96 k-points) to 80 s (48 atoms, 48 k-points) on 16 vCPUs (AMD EPYC), summing to 2.6 h.", "PBEsol+U single point, 4 runs (24 atoms, spin-polarised): from 10 s (18 k-points, light settings) to 18 s (36 k-points) on 4 vCPUs (AMD EPYC), summing to 56 s.", "PBEsol+U single point (24 atoms, 144 k-points, spin-polarised): 14 s on 16 vCPUs (AMD EPYC).", "PBEsol+U search for the lowest filling of the orbitals, 2 runs (24 atoms, 12 k-points, spin-polarised, light settings): 11 to 20 s each on 4 vCPUs (AMD EPYC).", "PBEsol+U relaxation (24 atoms, 36 k-points, spin-polarised, 6 steps): 15 s on 16 vCPUs (AMD EPYC).", "PBEsol+U single point with band energies, 2 runs (24 atoms, 144 k-points, spin-polarised): 18 s (bands at 28 k-points) and 25 s (bands at 78 k-points) on 16 vCPUs (AMD EPYC).", "PBEsol+U DFPT permittivity and Born charges with their ground state (24 atoms, 48 k-points, further k-points of its own for the field's response, spin-polarised): 32 s on 16 vCPUs (AMD EPYC).", "phonopy, phonon spectrum and thermal properties from given force constants (24 atoms): 11 s on 4 vCPUs (AMD EPYC).", "phonopy, phonon density of states from given force constants (24 atoms): 5 s on 4 vCPUs (AMD EPYC).", "phonopy, phonon dispersion from given force constants (24 atoms): 2 s on 4 vCPUs (AMD EPYC).", "Together these used 42 vCPU-hours."]}}